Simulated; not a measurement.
{"formula": "RbTl(BF4)2", "space_group": "R-3m", "property": "refractive index and optical absorption", "method": {"name": "r²SCAN by independent particles, moved to HSE06's gap, without excitons, local fields, phonons or spin–orbit coupling", "program": "dft", "known_error": "In our tests on 54 crystals with direct gaps over 1.2 eV, it missed the refractive index measured below the gap by 3% on average, while Abbe numbers were about a quarter too high, and absorption near the edge was often only half the measured."}, "notes": ["If p, d or f levels of Tl form a band edge, spin–orbit coupling mixes them, which can shrink the spread between polarisations.", "The onsets share the error of HSE06's gap. In our tests on ten halides of Tl or Pb, HSE06 without spin–orbit coupling missed the measured gap by 0.3 eV on average, either way.", "In our tests on five halides of Tl or Pb, HSE06's gap with the coupling was 0.4 to 1.0 eV narrower than the measured one.", "Coordinates of k are in the reciprocal axes of the conventional cell.", "The remaining notes are on the crystal's structure and ground state.", "Without spin–orbit coupling, the gap in r²SCAN of a halide of Tl or Pb is typically about 10% too narrow.", "With spin–orbit coupling a gap in r²SCAN is usually too narrow, so it needn't be nearer the real one than the gap without."], "caution": "Some of these results are doubtful; see the notes after them.", "values": {"refractive_index_at_long_wavelengths": 1.46, "electronic_permittivity": 2.13, "refractive_index_at_589_nm": 1.47, "birefringence_at_long_wavelengths": 0.001, "birefringence_at_589_nm": 0.002, "abbe_number": 64, "onset_of_direct_absorption_at_1_per_μm_eV": 7.63, "onset_above_band_gap_eV": 0.55, "onset_of_direct_absorption_at_10_per_μm_eV": 7.73, "direct_absorption_at_589_nm_per_μm": 0, "efficiency_of_an_ideal_solar_cell_0.5_μm_thick_by_direct_absorption_percent": 0.0}, "structure": {"cell": {"a": 5.317, "c": 22.977}, "sites": [["Rb", "3a", 0, 0, 0], ["Tl", "3b", 0, 0, 0.5], ["B", "6c", 0, 0, 0.2539], ["F", "6c", 0, 0, 0.315], ["F", "18h", 0.1435, 0.8565, 0.7665]], "relaxed_in": "r²SCAN", "starting_structure": "a calculated one, made by putting other elements into a structure from the Materials Project or the Crystallography Open Database and relaxing it with the learned potential PET-OMat"}, "ground_state": {"method": "r²SCAN", "program": "dft", "energy_above_hull_meV_per_atom": 11, "magnetic_order": "none"}, "notes_on_the_results": {"notes": ["Every transition is moved up by 0.74 eV, which makes the least direct gap 7.63 eV, as in HSE06. The band gap in HSE06 is 7.08 eV, and without phonons nothing is absorbed between the two.", "The transition across r²SCAN's least direct gap, at the zone-boundary point k = (0, 0, 1.5), is allowed: its Kane energy 2|p|²/m is 3.09 eV, as a mean over polarisations (0.00 across c and 9.3 along c).", "Some polarisation reaches 1 per μm at 7.63 eV, and at 7.92 eV all of them do, a spread of 0.29 eV. By axis, it is first reached at 7.92 eV across c and 7.63 eV along c.", "Up to 15 eV, the mean ε₂, smoothed by 0.1 eV, has 5 peaks, of which the lowest in energy and the most prominent are 4.0 at 8.1 eV, 1.9 at 9.2 eV, 0.62 at 13.1 eV and 1.0 at 14.1 eV.", "Spin–orbit coupling, which is left out, narrows the least direct gap by 0.31 eV, and may move the onsets by as much.", "The remaining notes are on the crystal's structure and ground state.", "The crystal's relaxation began in space group R-3 with 12 atoms in the primitive cell, and ended within 0.03 Å of the higher symmetry of space group R-3m."]}, "run_times": {"this_property": ["HSE06 single point with band energies (12 atoms, 32 k-points, bands at 1 k-point): 8 s on 16 vCPUs (Intel Xeon).", "r²SCAN single point with independent-particle optics (12 atoms, 81 k-points, 87 bands, k·p interpolation between the k-points): 39 s on 4 vCPUs (Intel Xeon).", "r²SCAN single point with independent-particle optics (12 atoms, 81 k-points, 1 k-point for the optics, 29 empty bands): 13 s on 4 vCPUs (Intel Xeon).", "Together these used 5.6 vCPU-minutes."]}}